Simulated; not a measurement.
{"formula": "Mo7Mn", "space_group": "R-3m", "property": "magnetocrystalline anisotropy and orbital moments", "method": {"name": "r²SCAN with spin–orbit coupling, in the projected form, by second variation, summed by tetrahedra", "program": "dft", "known_error": "On 20 ferromagnetic metals in our tests, given their measured structures and orders, it had the measured easy direction for 16 and the anisotropy constant within a factor of two for 10, but another order can reverse its sign. r²SCAN has no unique form for spins that can tilt. On 60 random magnets with small cells, in the DFT code but with smearing, older PAW data and coarser k-meshes, the spin–orbit part in its multicollinear form, which we trust less, differed from the projected form's by a median of 21%, and had the other sign for 6. In the projected form, second variation came within 10% of self-consistent runs for 56 of the 58 of those that had both."}, "notes": ["The anisotropy is for 0 K, and includes the dipolar energy. We haven't tested the orbital moments against measurements.", "An element's sites are numbered as they come in the structure.", "The remaining notes are on the crystal's structure and ground state.", "r²SCAN can give a metal moments that are too large, or that the real one lacks, and can choose the wrong order."], "structure": {"cell": {"a": 8.886, "c": 10.828}, "sites": [["Mo", "6c", 0, 0, 0.1234], ["Mo", "18h", 0.1682, 0.8318, 0.4582], ["Mo", "18h", 0.1666, 0.8334, 0.7084], ["Mn", "6c", 0, 0, 0.3768]], "relaxed_in": "r²SCAN", "starting_structure": "a calculated one from the Alexandria database"}, "values": {"anisotropy_constant_MJ_per_m3": -0.59, "anisotropy_energy_meV_per_magnetic_atom": -0.45, "easy_plane_at_right_angles_to": "c", "direction_is_clear_of_the_k_point_error": true, "orbital_moments_μB": {"spins along c": {"Mo1": -0.006, "Mn": 0.031}, "spins along a": {"Mo1": -0.005, "Mn": 0.019}}}, "ground_state": {"method": "r²SCAN", "program": "dft", "energy_above_hull_meV_per_atom": 52, "magnetic_order": "antiferromagnetic"}, "notes_on_the_results": {"notes": ["In the calculated order, spins are opposed in all of the Mn–Mn pairs at 2.67 Å. The real crystal's pattern can be another.", "Spin–orbit coupling is added to the collinear state by second variation. In r²SCAN the spin moments within atomic spheres are Mo1 ±0.31, Mo2 ±0.25, Mo3 ±0.22, Mn ±3.39 μB. The magnetic atoms are taken to be those of Mn.", "The spins lie in the plane at right angles to c. Along c they cost 0.45 meV per magnetic atom more, so K = −0.59 MJ/m³, to within about 0.08 from the k-points and how they are summed.", "In meV per magnetic atom, the energy along a less that along c is made of −0.298 from spin–orbit coupling in second variation with smearing, −0.119 from removing the smearing and −0.037 from the dipolar fields between the atoms (without a sample's shape). Half the change in each element's spin–orbit energy is Mo −0.081, Mn −0.205. That splits what two elements cause together equally between them, and would add up to the first part if second order were exact.", "Orbital moments are means over a site's atoms, projected on orthogonalised (Löwdin) atomic orbitals, in second variation, and positive where parallel to the atom's spin.", "The dipolar part is summed over the spin density of the run without spin–orbit coupling. It leaves out each atom's field on itself, taking an atom to be all the points that lie nearest to it.", "In its projected form, r²SCAN sees the spin density only along the direction that is being tested, so a tilt of the spins away from that direction has no exchange field.", "The finest k-mesh has 4,725 points. The directions' energies are summed on it by tetrahedra, which have no smearing but converge more slowly with the k-mesh. The density, the spin and orbital moments and the elements' shares have a Gaussian smearing of 0.1 eV. The PAW data and the cutoff, of 528 eV, are the defaults of the DFT code."]}, "run_times": {"this_property": ["r²SCAN single point (16 atoms, 175 k-points, spin-polarised): 82 s on 8 vCPUs (Intel Xeon).", "NumPy and SciPy, dipolar sum over the spin density: 16 s on 8 vCPUs (Intel Xeon).", "r²SCAN single point with force-theorem magnetic anisotropy, continued from the converged state, 2 runs (16 atoms, 175 k-points, spin-polarised): 25 min (1,400-point k-mesh for the non-self-consistent bands) and 47 min (4,725-point k-mesh for the non-self-consistent bands) on 8 vCPUs (Intel Xeon).", "Together these used 9.9 vCPU-hours."]}}